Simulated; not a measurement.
{"formula": "Rb2PbNpS4", "space_group": "P2/m", "property": "effective masses", "method": {"name": "r²SCAN+rVV10 without spin–orbit coupling or phonons, as the bare bands' conductivity masses, averaged over each edge's carriers at 300 K", "program": "The DFT code and BoltzTraP2 26.3.1", "known_error": "We have no test on magnets or on bands as narrow as its electrons', whose masses depend strongly on the functional, and whose real carriers often hop as small polarons."}, "notes": ["A carrier's mass is the harmonic mean over directions.", "The distance to the next band is the least at one k-point, among the states within 0.1 eV of the edge.", "The moments are held in their order, which a real crystal may have lost at 300 K. Another order, even of nearly the same energy, can halve or double a heavy mass.", "Values are capped at 50 mₑ. A heavier mass is only rough, and the interpolation's noise can make it far too light.", "In reality an actinide's 5f bands are much changed by spin–orbit coupling and by correlation, which are left out, so the figures for any edge that is made of them are only a rough guide.", "The remaining notes are on the crystal's structure and ground state.", "A partly filled 5f shell has several states in r²SCAN, and a calculation can end in one that is up to 0.1 eV per atom above the lowest, with another gap and another ranking of the magnetic orders.", "The ground state's moments on neptunium are the spins alone, without the orbital moments that spin–orbit coupling brings. The real moments on neptunium, and their order, may be quite different, or they may vanish.", "r²SCAN puts the filled 5f levels of neptunium too high and the empty ones too low, so the real gap may be much wider than r²SCAN's.", "r²SCAN+rVV10 can choose the wrong magnetic order, or give one to a crystal that really has none."], "caution": "Some of these results are doubtful; see the notes after them.", "values": {"electron_mass_mₑ": 13, "electron_masses_by_direction_mₑ": {"along b": 4.9, "at 5° from [101]": "over 50", "along [10−1]": "over 50"}, "electron_density_of_states_mass_mₑ": 12, "effective_density_of_conduction_states_at_300_K_per_cm3": 1.1e+21, "distance_to_the_next_conduction_band_of_its_spin_eV": 0.03, "hole_mass_mₑ": 0.92, "hole_masses_by_direction_mₑ": {"at 4° from a": 0.47, "along b": 1.2, "at 4° from the normal to the ab plane": 3.3}, "hole_density_of_states_mass_mₑ": 1.4, "effective_density_of_valence_states_at_300_K_per_cm3": 4e+19, "distance_to_the_next_valence_band_of_its_spin_eV": 0.2}, "structure": {"cell": {"a": 7.336, "b": 4.165, "c": 7.888, "beta": 107.23}, "sites": [["Rb", "1a", 0, 0, 0], ["Rb", "1e", 0.5, 0.5, 0], ["Pb", "1f", 0, 0.5, 0.5], ["Np", "1g", 0.5, 0, 0.5], ["S", "2m", 0.2625, 0, 0.6989], ["S", "2n", 0.2879, 0.5, 0.3055]], "relaxed_in": "r²SCAN+rVV10", "starting_structure": "a calculated one from the Alexandria database"}, "ground_state": {"method": "r²SCAN+rVV10", "program": "dft", "energy_above_hull_meV_per_atom": 0, "magnetic_order": "antiferromagnetic"}, "notes_on_the_results": {"notes": ["Electrons: 4.94 mₑ along b, 72 at 5° from [101] and 170 along [10−1], with a harmonic mean of 13.5. Their density-of-states mass, with all bands and valleys, is 12.1 mₑ. At the edge's own wavevector, the next band of its spin lies 0.14 eV higher. Among the states within 0.1 eV of the edge, that vertical distance falls to about 0.03 eV.", "The gap of these bands, 1.01 eV, is well under HSE06's, 1.83, so their edges may be other states than the real ones, or have other shapes.", "The magnetic cell is twice as large as the crystal's primitive cell. That folds the bands, so the next band can be the same one, brought from another wavevector."]}, "run_times": {"this_property": ["r²SCAN+rVV10 single point with band energies, 6 runs (16 atoms, 84 k-points, spin-polarised): from 58 s (bands at 1 k-point) to 2.0 min (bands at 320 k-points) on 16 vCPUs (AMD EPYC), summing to 9.7 min.", "BoltzTraP2, band interpolation and Boltzmann transport (16 atoms, 12 bands, 532 irreducible k-points): 7 s on 4 vCPUs (AMD EPYC).", "Together these used 2.6 vCPU-hours."]}}